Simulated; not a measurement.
{"material": "amorphous Al₀.₅Y₀.₅O₁.₂₉N₀.₁₄ on Ge", "family": "amorphous insulators on silicon, germanium and other cubic channels", "design": {"channel": "Ge", "host": "Al", "guest": "Y", "share": 0.5, "nitrogen": 0.1}, "what": "one periodic stack of amorphous Al₀.₅Y₀.₅O₁.₂₉N₀.₁₄ and Ge(001), with two interfaces", "formula": "Al28Y28Ge88N10O85", "method": "A stack is periodic, with two abrupt interfaces on Ge(001), and has no native oxide, interlayer, hydrogen or fixed charge. The insulator has just enough extra anions to take the electrons of the faces' cut bonds. The insulator was melted and quenched between the faces by the learned potential PET-MAD, with every mass set to 25 u, under restraints that keep the channel whole, its back bonds free of anions, the anions apart and the film unpolarised. Then r²SCAN relaxed it for up to about eight steps at one k-point, with the channel's inner planes held, and lined up the two sides by the potentials at their atoms. The insulator's edges are medians over 6 cells of the glass alone, which PET-MAD quenched and r²SCAN relaxed. They are from PBE0 with 1/ε∞ of exact exchange, in one snapshot of PET-MAD's zero-point and 300 K vibrations. The channel's edges are HSE06's at r²SCAN's lattice, with the valence edge raised as spin–orbit coupling raises r²SCAN's. The code is our DFT code, but for the channel's lattice and spin–orbit shift and the glass's ε∞, which are VASP's.", "check_against_measurements": {"summary": "This method failed its check, against internal photoemission from one group on 12 channels and photoemission from seven groups on silicon. Between channels, a change in the insulator's conduction edge over the channel's valence edge was 0.68 eV off (root mean square), where 0.5 was allowed and predicting no change gives 0.70. A change of insulator was 0.69 eV off for electrons, against 0.64, and 0.87 for holes, against 0.92. Without silica, both were about twice as far off as predicting no change. Against internal photoemission, the conduction edges of insulators other than silica lay 0.5 eV too low on silicon, on average, and 0.5 eV too high on germanium. Barriers for holes were 0.7 eV too high on average, and Al₂O₃'s and HfO₂'s on silicon 0.9 to 2.3 eV too high. Nine of the alloy channels weren't compared, SiGe among them. The channel's gap, which the barrier for electrons subtracts, is unchecked, as are the density, the permittivity and the bonds.", "properties": {}}, "caveats": ["The potential feels no long-range field, and it sets where the ions near the interface end up, and so the interface's dipole. Melting eight pairs again in r²SCAN moved their mean barriers by up to 0.7 eV, and the standard errors leave that out.", "A stack has a gap if r²SCAN gives it over 0.3 eV at its one k-point. The others are averaged in, and the mean is unsound if they are the majority.", "By our own rule, a cell is partly crystallised if its cations' strongest Bragg peak is over half a perfect crystal's. Glassy ones have 0.15 to 0.4 of it, and some lie between.", "The hybrid's gaps of these glasses can miss those of real films by about 2 eV either way. Silica's is 9.9 eV against a measured 8.9 (Afanas'ev and Stesmans, 2000)."], "against_photoemission": "This very pair wasn't compared. In the check's Al₂O₃ on Ge, the insulator's conduction edge over the channel's valence edge is 0.58 eV above one group's measured value, and the barrier for holes is 0.48 eV above what follows from that group's gap of the insulator. Nitrogen moves the valence edge, and this design may miss by another amount.", "this_stack": {"electron_barrier_ev": 2.916, "hole_barrier_ev": 1.948, "r2scan_gap_at_one_k_point_ev": 0.915}, "mean_of_all_stacks": {"electron_barrier_ev": 2.642, "hole_barrier_ev": 2.221, "percent_with_a_gap": 60.0}, "partly_crystallised": false, "strongest_bragg_peak_of_the_cations": 0.2, "mean_atom_of_the_channel_faces": {"bonds_to_insulator_anions": 2.0, "bonds_to_insulator_cations": 0.062, "bonds_along_the_face": 0.0, "share_with_under_four_bonds": 0.0}, "largest_force_left_ev_angstrom": 0.23, "quench_ps": 13.8, "structure_from_learned_potential": {"lattice_angstrom": [[11.361, 0.0, 0.0], [0.0, 11.361, 0.0], [0.0, 0.0, 31.574]], "sites_fractional": [["Ge", 0.9882, 0.0039, 0.4502], ["Ge", 0.2731, 0.2666, 0.4568], ["Ge", 0.9701, 0.4959, 0.4523], ["Ge", 0.2779, 0.8062, 0.4575], ["Ge", 0.5044, 0.9945, 0.4449], ["Ge", 0.7688, 0.2712, 0.4407], ["Ge", 0.482, 0.4665, 0.4553], ["Ge", 0.7657, 0.7926, 0.4441], ["Ge", 0.1293, 0.3831, 0.4121], ["Ge", 0.3759, 0.133, 0.4066], ["Ge", 0.1293, 0.8863, 0.4078], ["Ge", 0.3735, 0.6305, 0.4154], ["Ge", 0.6174, 0.3794, 0.4031], ["Ge", 0.8881, 0.136, 0.4], ["Ge", 0.6226, 0.8783, 0.3976], ["Ge", 0.8744, 0.6365, 0.4048], ["Ge", 0.0137, 0.2626, 0.3598], ["Ge", 0.2528, 0.0066, 0.361], ["Ge", 0.0068, 0.7552, 0.3611], ["Ge", 0.2512, 0.5081, 0.3648], ["Ge", 0.4993, 0.2498, 0.3594], ["Ge", 0.755, 0.0072, 0.3583], ["Ge", 0.4944, 0.7427, 0.3612], ["Ge", 0.7498, 0.5057, 0.3605], ["Ge", 0.125, 0.125, 0.3148], ["Ge", 0.375, 0.375, 0.3148], ["Ge", 0.125, 0.625, 0.3148], ["Ge", 0.375, 0.875, 0.3148], ["Ge", 0.625, 0.125, 0.3148], ["Ge", 0.875, 0.375, 0.3148], ["Ge", 0.625, 0.625, 0.3148], ["Ge", 0.875, 0.875, 0.3148], ["Ge", 0.0, 0.0, 0.2699], ["Ge", 0.25, 0.25, 0.2699], ["Ge", 0.0, 0.5, 0.2699], ["Ge", 0.25, 0.75, 0.2699], ["Ge", 0.5, 0.0, 0.2699], ["Ge", 0.75, 0.25, 0.2699], ["Ge", 0.5, 0.5, 0.2699], ["Ge", 0.75, 0.75, 0.2699], ["Ge", 0.125, 0.375, 0.2249], ["Ge", 0.375, 0.125, 0.2249], ["Ge", 0.125, 0.875, 0.2249], ["Ge", 0.375, 0.625, 0.2249], ["Ge", 0.625, 0.375, 0.2249], ["Ge", 0.875, 0.125, 0.2249], ["Ge", 0.625, 0.875, 0.2249], ["Ge", 0.875, 0.625, 0.2249], ["Ge", 0.0, 0.25, 0.1799], ["Ge", 0.25, 0.0, 0.1799], ["Ge", 0.0, 0.75, 0.1799], ["Ge", 0.25, 0.5, 0.1799], ["Ge", 0.5, 0.25, 0.1799], ["Ge", 0.75, 0.0, 0.1799], ["Ge", 0.5, 0.75, 0.1799], ["Ge", 0.75, 0.5, 0.1799], ["Ge", 0.125, 0.125, 0.1349], ["Ge", 0.375, 0.375, 0.1349], ["Ge", 0.125, 0.625, 0.1349], ["Ge", 0.375, 0.875, 0.1349], ["Ge", 0.625, 0.125, 0.1349], ["Ge", 0.875, 0.375, 0.1349], ["Ge", 0.625, 0.625, 0.1349], ["Ge", 0.875, 0.875, 0.1349], ["Ge", 0.0047, 0.9984, 0.086], ["Ge", 0.249, 0.2476, 0.0931], ["Ge", 0.9988, 0.5004, 0.0879], ["Ge", 0.2479, 0.7526, 0.0873], ["Ge", 0.504, 0.9948, 0.0888], ["Ge", 0.7599, 0.2433, 0.0881], ["Ge", 0.5026, 0.4974, 0.0923], ["Ge", 0.7485, 0.7537, 0.0894], ["Ge", 0.1251, 0.3619, 0.047], ["Ge", 0.3673, 0.1191, 0.0492], ["Ge", 0.1292, 0.8768, 0.0362], ["Ge", 0.3762, 0.6179, 0.0484], ["Ge", 0.6306, 0.3743, 0.0488], ["Ge", 0.8859, 0.1242, 0.0376], ["Ge", 0.6334, 0.8798, 0.0407], ["Ge", 0.8715, 0.6314, 0.0438], ["Ge", 0.0407, 0.2293, 0.9919], ["Ge", 0.2494, 0.0242, 0.9922], ["Ge", 0.9668, 0.7777, 0.9955], ["Ge", 0.2697, 0.4681, 0.0069], ["Ge", 0.4745, 0.2687, 0.0122], ["Ge", 0.7671, 0.9969, 0.9891], ["Ge", 0.52, 0.7218, 0.0048], ["Ge", 0.7283, 0.5161, 0.0023], ["O", 0.7431, 0.931, 0.7149], ["O", 0.7124, 0.6989, 0.7665], ["O", 0.927, 0.3191, 0.6351], ["N", 0.391, 0.3551, 0.4828], ["Al", 0.937, 0.1812, 0.6077], ["Al", 0.8543, 0.4817, 0.737], ["Al", 0.9694, 0.4841, 0.551], ["O", 0.5978, 0.6399, 0.5708], ["O", 0.3534, 0.6116, 0.5366], ["O", 0.9045, 0.5054, 0.8742], ["Y", 0.7234, 0.733, 0.6979], ["Y", 0.0447, 0.7062, 0.721], ["O", 0.2495, 0.3439, 0.561], ["Al", 0.2711, 0.092, 0.811], ["O", 0.4201, 0.8269, 0.576], ["O", 0.9634, 0.5673, 0.5028], ["O", 0.3312, 0.0277, 0.9435], ["O", 0.7413, 0.2196, 0.8069], ["Y", 0.7719, 0.0205, 0.5204], ["Y", 0.5984, 0.3176, 0.7806], ["O", 0.2648, 0.4201, 0.6521], ["O", 0.1693, 0.022, 0.7736], ["Y", 0.3124, 0.8387, 0.6393], ["Y", 0.4699, 0.0042, 0.5499], ["Y", 0.2367, 0.1083, 0.6441], ["O", 0.8616, 0.5742, 0.6917], ["O", 0.9927, 0.8525, 0.8753], ["Y", 0.7423, 0.0429, 0.7813], ["N", 0.3, 0.2724, 0.8971], ["O", 0.8747, 0.6196, 0.5812], ["O", 0.2174, 0.8163, 0.5101], ["O", 0.2046, 0.188, 0.499], ["O", 0.9605, 0.8861, 0.5868], ["O", 0.8735, 0.8863, 0.9709], ["O", 0.6539, 0.9829, 0.5703], ["Al", 0.2439, 0.1236, 0.9069], ["O", 0.5855, 0.034, 0.4896], ["O", 0.084, 0.159, 0.5853], ["N", 0.94, 0.8342, 0.7707], ["O", 0.2147, 0.8006, 0.9107], ["O", 0.9992, 0.6979, 0.9487], ["O", 0.1471, 0.1275, 0.9653], ["Al", 0.0716, 0.7428, 0.8999], ["Y", 0.5354, 0.2878, 0.6225], ["Y", 0.3131, 0.6445, 0.9268], ["N", 0.3902, 0.5409, 0.8739], ["O", 0.1346, 0.9428, 0.6362], ["Al", 0.5507, 0.6909, 0.7735], ["O", 0.7945, 0.4365, 0.9609], ["Y", 0.2654, 0.5204, 0.5964], ["Al", 0.3214, 0.3484, 0.7772], ["O", 0.8432, 0.1719, 0.5635], ["O", 0.6535, 0.165, 0.7371], ["Y", 0.0203, 0.7026, 0.6149], ["O", 0.0701, 0.5039, 0.5921], ["O", 0.2282, 0.2368, 0.7969], ["O", 0.7592, 0.2084, 0.492], ["Al", 0.4938, 0.5565, 0.5439], ["Al", 0.3201, 0.3918, 0.858], ["Al", 0.3402, 0.3346, 0.6929], ["O", 0.5146, 0.2, 0.9619], ["Al", 0.7614, 0.4568, 0.8699], ["Y", 0.0343, 0.9555, 0.8194], ["O", 0.7961, 0.3036, 0.8828], ["N", 0.3825, 0.3761, 0.9834], ["O", 0.398, 0.9033, 0.4731], ["N", 0.8885, 0.0747, 0.6476], ["Al", 0.8513, 0.2909, 0.5277], ["N", 0.7127, 0.0539, 0.9396], ["Y", 0.3609, 0.5883, 0.7072], ["Y", 0.804, 0.9211, 0.8853], ["Al", 0.9802, 0.944, 0.6398], ["O", 0.5497, 0.3595, 0.9057], ["O", 0.6147, 0.8115, 0.6459], ["O", 0.6553, 0.8177, 0.9094], ["O", 0.4317, 0.9012, 0.8715], ["O", 0.9949, 0.0312, 0.5048], ["Y", 0.1191, 0.9658, 0.5572], ["O", 0.6549, 0.5834, 0.6489], ["O", 0.4714, 0.1991, 0.5621], ["O", 0.2322, 0.4739, 0.8186], ["O", 0.7054, 0.4318, 0.7362], ["N", 0.942, 0.8257, 0.6775], ["O", 0.1987, 0.7302, 0.5898], ["O", 0.9835, 0.3001, 0.8169], ["Y", 0.7103, 0.9748, 0.6347], ["Y", 0.0791, 0.4048, 0.6696], ["Y", 0.0674, 0.2069, 0.7541], ["O", 0.4741, 0.4243, 0.6832], ["Y", 0.037, 0.4836, 0.8264], ["O", 0.094, 0.5985, 0.6684], ["O", 0.292, 0.0192, 0.5821], ["Al", 0.3075, 0.752, 0.5501], ["O", 0.4158, 0.2651, 0.7409], ["Y", 0.75, 0.6123, 0.5287], ["O", 0.1924, 0.5369, 0.9648], ["O", 0.7991, 0.742, 0.8471], ["Y", 0.3147, 0.8939, 0.7487], ["O", 0.651, 0.9601, 0.8335], ["O", 0.3924, 0.2168, 0.6587], ["O", 0.5736, 0.5268, 0.4969], ["O", 0.4394, 0.775, 0.9604], ["N", 0.2091, 0.0287, 0.8611], ["Al", 0.3272, 0.6166, 0.8241], ["O", 0.9465, 0.3571, 0.7257], ["O", 0.4621, 0.4296, 0.5734], ["O", 0.2638, 0.4286, 0.7334], ["O", 0.8494, 0.9244, 0.4553], ["O", 0.6527, 0.4451, 0.8295], ["Al", 0.8985, 0.9275, 0.7228], ["O", 0.0062, 0.3129, 0.9484], ["Al", 0.2782, 0.8794, 0.8671], ["O", 0.5565, 0.6243, 0.7186], ["O", 0.6209, 0.1304, 0.6533], ["O", 0.4302, 0.357, 0.8188], ["O", 0.6195, 0.6157, 0.9833], ["Al", 0.3928, 0.3171, 0.5412], ["O", 0.4059, 0.0226, 0.7975], ["Y", 0.522, 0.9381, 0.9288], ["O", 0.4987, 0.8405, 0.7657], ["O", 0.8545, 0.3898, 0.4649], ["O", 0.2395, 0.746, 0.7131], ["Al", 0.1338, 0.2559, 0.5436], ["O", 0.8881, 0.0673, 0.8421], ["O", 0.7267, 0.7758, 0.4972], ["Al", 0.5411, 0.48, 0.8686], ["O", 0.9265, 0.578, 0.7769], ["O", 0.551, 0.7276, 0.8312], ["Al", 0.6127, 0.4859, 0.6923], ["Al", 0.5544, 0.6848, 0.6229], ["O", 0.2655, 0.7648, 0.8268], ["O", 0.0061, 0.3361, 0.5299], ["O", 0.4048, 0.6557, 0.6389], ["Al", 0.4229, 0.3053, 0.9318], ["O", 0.6606, 0.5662, 0.892], ["O", 0.1104, 0.5971, 0.8843], ["Y", 0.9975, 0.4989, 0.9348], ["Y", 0.7924, 0.2161, 0.6904], ["Al", 0.5115, 0.8968, 0.8205], ["O", 0.4097, 0.609, 0.7776], ["Y", 0.4883, 0.1063, 0.7065], ["Al", 0.8629, 0.2248, 0.8398], ["N", 0.3502, 0.979, 0.6865], ["O", 0.9208, 0.077, 0.7437], ["Y", 0.8105, 0.4809, 0.6274], ["O", 0.8129, 0.4238, 0.5542], ["Y", 0.6991, 0.2611, 0.9378], ["Al", 0.8429, 0.7207, 0.7943], ["O", 0.1614, 0.234, 0.6935], ["O", 0.6892, 0.3611, 0.6573], ["Al", 0.6607, 0.7091, 0.8699]]}, "structure_after_r2scan": {"lattice_angstrom": [[11.361, 0.0, 0.0], [0.0, 11.361, 0.0], [0.0, 0.0, 31.574]], "sites_fractional": [["Ge", 0.9878, 0.9949, 0.4494], ["Ge", 0.2708, 0.2639, 0.4554], ["Ge", 0.9696, 0.4932, 0.4514], ["Ge", 0.2801, 0.8004, 0.4525], ["Ge", 0.5034, 0.9924, 0.4415], ["Ge", 0.7708, 0.2689, 0.4397], ["Ge", 0.4804, 0.4622, 0.4553], ["Ge", 0.7646, 0.7861, 0.4433], ["Ge", 0.1289, 0.3815, 0.4119], ["Ge", 0.3742, 0.1325, 0.4056], ["Ge", 0.1296, 0.8828, 0.4057], ["Ge", 0.3759, 0.6258, 0.4143], ["Ge", 0.6164, 0.3759, 0.4036], ["Ge", 0.8898, 0.1326, 0.4003], ["Ge", 0.6234, 0.8742, 0.3964], ["Ge", 0.8753, 0.6333, 0.4043], ["Ge", 0.0124, 0.2614, 0.3593], ["Ge", 0.2524, 0.0057, 0.3597], ["Ge", 0.005, 0.7534, 0.36], ["Ge", 0.2507, 0.5063, 0.3636], ["Ge", 0.4984, 0.2492, 0.3585], ["Ge", 0.7556, 0.0057, 0.3581], ["Ge", 0.4935, 0.7409, 0.3599], ["Ge", 0.7485, 0.5032, 0.3603], ["Ge", 0.125, 0.125, 0.3148], ["Ge", 0.375, 0.375, 0.3148], ["Ge", 0.125, 0.625, 0.3148], ["Ge", 0.375, 0.875, 0.3148], ["Ge", 0.625, 0.125, 0.3148], ["Ge", 0.875, 0.375, 0.3148], ["Ge", 0.625, 0.625, 0.3148], ["Ge", 0.875, 0.875, 0.3148], ["Ge", 0.0, 0.0, 0.2699], ["Ge", 0.25, 0.25, 0.2699], ["Ge", 0.0, 0.5, 0.2699], ["Ge", 0.25, 0.75, 0.2699], ["Ge", 0.5, 0.0, 0.2699], ["Ge", 0.75, 0.25, 0.2699], ["Ge", 0.5, 0.5, 0.2699], ["Ge", 0.75, 0.75, 0.2699], ["Ge", 0.125, 0.375, 0.2249], ["Ge", 0.375, 0.125, 0.2249], ["Ge", 0.125, 0.875, 0.2249], ["Ge", 0.375, 0.625, 0.2249], ["Ge", 0.625, 0.375, 0.2249], ["Ge", 0.875, 0.125, 0.2249], ["Ge", 0.625, 0.875, 0.2249], ["Ge", 0.875, 0.625, 0.2249], ["Ge", 0.0, 0.25, 0.1799], ["Ge", 0.25, 0.0, 0.1799], ["Ge", 0.0, 0.75, 0.1799], ["Ge", 0.25, 0.5, 0.1799], ["Ge", 0.5, 0.25, 0.1799], ["Ge", 0.75, 0.0, 0.1799], ["Ge", 0.5, 0.75, 0.1799], ["Ge", 0.75, 0.5, 0.1799], ["Ge", 0.125, 0.125, 0.1349], ["Ge", 0.375, 0.375, 0.1349], ["Ge", 0.125, 0.625, 0.1349], ["Ge", 0.375, 0.875, 0.1349], ["Ge", 0.625, 0.125, 0.1349], ["Ge", 0.875, 0.375, 0.1349], ["Ge", 0.625, 0.625, 0.1349], ["Ge", 0.875, 0.875, 0.1349], ["Ge", 0.0036, 0.9972, 0.0864], ["Ge", 0.2492, 0.2462, 0.0937], ["Ge", 0.9991, 0.4992, 0.0889], ["Ge", 0.2488, 0.7501, 0.0879], ["Ge", 0.5047, 0.9929, 0.0892], ["Ge", 0.7586, 0.243, 0.089], ["Ge", 0.5012, 0.4975, 0.0925], ["Ge", 0.748, 0.7519, 0.0893], ["Ge", 0.1226, 0.3599, 0.0483], ["Ge", 0.3677, 0.1169, 0.0501], ["Ge", 0.1275, 0.8717, 0.037], ["Ge", 0.3707, 0.6119, 0.0478], ["Ge", 0.6274, 0.3712, 0.0496], ["Ge", 0.8782, 0.1188, 0.0385], ["Ge", 0.6281, 0.8732, 0.0398], ["Ge", 0.8688, 0.6244, 0.0441], ["Ge", 0.0324, 0.2259, 0.9956], ["Ge", 0.2438, 0.0235, 0.9948], ["Ge", 0.9653, 0.7693, 0.9968], ["Ge", 0.2663, 0.4599, 0.0065], ["Ge", 0.4721, 0.2659, 0.0129], ["Ge", 0.763, 0.9866, 0.9892], ["Ge", 0.5144, 0.7129, 0.004], ["Ge", 0.7245, 0.5093, 0.0023], ["O", 0.7396, 0.9227, 0.7152], ["O", 0.6977, 0.6687, 0.7676], ["O", 0.9219, 0.3061, 0.6337], ["N", 0.3893, 0.3497, 0.4815], ["Al", 0.9374, 0.1677, 0.6073], ["Al", 0.8545, 0.4557, 0.7349], ["Al", 0.9675, 0.4761, 0.5506], ["O", 0.5984, 0.6193, 0.5736], ["O", 0.3464, 0.5905, 0.5375], ["O", 0.898, 0.491, 0.8749], ["Y", 0.6582, 0.7513, 0.706], ["Y", 0.0365, 0.6771, 0.721], ["O", 0.2449, 0.3371, 0.559], ["Al", 0.2678, 0.0702, 0.8098], ["O", 0.4209, 0.8105, 0.5656], ["O", 0.9639, 0.5594, 0.5025], ["O", 0.3216, 0.0175, 0.9454], ["O", 0.7408, 0.2106, 0.8057], ["Y", 0.7712, 0.0123, 0.5179], ["Y", 0.5963, 0.3069, 0.7794], ["O", 0.2522, 0.3819, 0.6486], ["O", 0.1661, 0.9993, 0.7733], ["Y", 0.3239, 0.8405, 0.6296], ["Y", 0.4683, 0.9915, 0.5451], ["Y", 0.2287, 0.0998, 0.6441], ["O", 0.9094, 0.5258, 0.6874], ["O", 0.9852, 0.8387, 0.8745], ["Y", 0.7394, 0.0335, 0.7809], ["N", 0.3004, 0.253, 0.8969], ["O", 0.8723, 0.6134, 0.581], ["O", 0.216, 0.7975, 0.5038], ["O", 0.2008, 0.1832, 0.4964], ["O", 0.955, 0.8729, 0.5881], ["O", 0.873, 0.8785, 0.9732], ["O", 0.6517, 0.9718, 0.5668], ["Al", 0.2447, 0.1059, 0.9045], ["O", 0.5867, 0.0274, 0.4862], ["O", 0.0839, 0.1466, 0.584], ["N", 0.9296, 0.8043, 0.7711], ["O", 0.2063, 0.7923, 0.9133], ["O", 0.994, 0.6892, 0.9497], ["O", 0.1368, 0.1222, 0.9717], ["Al", 0.0655, 0.7329, 0.9006], ["Y", 0.5311, 0.2716, 0.6196], ["Y", 0.3015, 0.6293, 0.925], ["N", 0.383, 0.517, 0.8747], ["O", 0.1326, 0.9335, 0.6343], ["Al", 0.5361, 0.6619, 0.7773], ["O", 0.7879, 0.4284, 0.9608], ["Y", 0.2588, 0.5088, 0.6001], ["Al", 0.3176, 0.328, 0.7749], ["O", 0.8422, 0.1585, 0.5632], ["O", 0.6501, 0.1536, 0.7357], ["Y", 0.0225, 0.6922, 0.6162], ["O", 0.0635, 0.4967, 0.593], ["O", 0.2269, 0.2139, 0.7938], ["O", 0.7648, 0.2033, 0.4908], ["Al", 0.4901, 0.5439, 0.5451], ["Al", 0.3173, 0.3691, 0.8568], ["Al", 0.3447, 0.3229, 0.6901], ["O", 0.5138, 0.1917, 0.9641], ["Al", 0.7551, 0.4421, 0.8705], ["Y", 0.0246, 0.9345, 0.8161], ["O", 0.7904, 0.2889, 0.8829], ["N", 0.3795, 0.3688, 0.9828], ["O", 0.394, 0.9028, 0.4687], ["N", 0.8861, 0.0618, 0.6473], ["Al", 0.8503, 0.2804, 0.5293], ["N", 0.7088, 0.0397, 0.9394], ["Y", 0.3357, 0.5785, 0.7078], ["Y", 0.7981, 0.9065, 0.8836], ["Al", 0.979, 0.9313, 0.641], ["O", 0.5477, 0.3421, 0.9054], ["O", 0.5866, 0.8115, 0.6436], ["O", 0.6505, 0.8035, 0.9094], ["O", 0.4274, 0.8889, 0.8715], ["O", 0.997, 0.0137, 0.5043], ["Y", 0.1168, 0.9446, 0.5586], ["O", 0.6627, 0.5898, 0.6552], ["O", 0.463, 0.1855, 0.559], ["O", 0.224, 0.4511, 0.819], ["O", 0.7015, 0.4232, 0.7324], ["N", 0.9485, 0.8096, 0.678], ["O", 0.1922, 0.7364, 0.5846], ["O", 0.9825, 0.283, 0.8191], ["Y", 0.7108, 0.9617, 0.6304], ["Y", 0.0713, 0.3896, 0.6717], ["Y", 0.0604, 0.1827, 0.7542], ["O", 0.4671, 0.4166, 0.6773], ["Y", 0.0302, 0.4658, 0.8276], ["O", 0.1384, 0.5926, 0.6658], ["O", 0.295, 0.9986, 0.5824], ["Al", 0.302, 0.7343, 0.5447], ["O", 0.4174, 0.2543, 0.738], ["Y", 0.7483, 0.6042, 0.529], ["O", 0.1848, 0.5239, 0.9646], ["O", 0.7909, 0.7201, 0.8466], ["Y", 0.3089, 0.8784, 0.7468], ["O", 0.6467, 0.9424, 0.8314], ["O", 0.3917, 0.1992, 0.6578], ["O", 0.57, 0.5223, 0.4973], ["O", 0.4343, 0.7601, 0.9587], ["N", 0.2057, 0.0108, 0.8602], ["Al", 0.3168, 0.5932, 0.8259], ["O", 0.9318, 0.3212, 0.7271], ["O", 0.4624, 0.4142, 0.5729], ["O", 0.2568, 0.4074, 0.7306], ["O", 0.8468, 0.9192, 0.4529], ["O", 0.6462, 0.4325, 0.8297], ["Al", 0.8954, 0.8999, 0.7242], ["O", 0.9959, 0.3044, 0.9511], ["Al", 0.2737, 0.8627, 0.8686], ["O", 0.5316, 0.6057, 0.7197], ["O", 0.6216, 0.1157, 0.6507], ["O", 0.4246, 0.3345, 0.817], ["O", 0.6163, 0.6085, 0.9833], ["Al", 0.3876, 0.3083, 0.5399], ["O", 0.4023, 0.9993, 0.796], ["Y", 0.5179, 0.9233, 0.9289], ["O", 0.5, 0.8148, 0.7633], ["O", 0.8508, 0.392, 0.4618], ["O", 0.2198, 0.7166, 0.7329], ["Al", 0.1314, 0.2457, 0.5424], ["O", 0.8809, 0.052, 0.8417], ["O", 0.7283, 0.7676, 0.4965], ["Al", 0.5355, 0.4644, 0.8697], ["O", 0.9166, 0.5513, 0.776], ["O", 0.5413, 0.7106, 0.8329], ["Al", 0.6035, 0.478, 0.6909], ["Al", 0.5516, 0.6699, 0.624], ["O", 0.2635, 0.7402, 0.8329], ["O", 0.0031, 0.3268, 0.5294], ["O", 0.3994, 0.6449, 0.637], ["Al", 0.4203, 0.2918, 0.9321], ["O", 0.6538, 0.5504, 0.8931], ["O", 0.1051, 0.586, 0.8858], ["Y", 0.9887, 0.4896, 0.9358], ["Y", 0.7851, 0.2061, 0.6869], ["Al", 0.5064, 0.8782, 0.8196], ["O", 0.4003, 0.58, 0.7803], ["Y", 0.4874, 0.0904, 0.7042], ["Al", 0.859, 0.2099, 0.8403], ["N", 0.3479, 0.9608, 0.685], ["O", 0.9245, 0.0424, 0.7492], ["Y", 0.8093, 0.4733, 0.6271], ["O", 0.8115, 0.4153, 0.5539], ["Y", 0.6974, 0.2468, 0.9387], ["Al", 0.831, 0.6932, 0.7938], ["O", 0.1375, 0.208, 0.6923], ["O", 0.6813, 0.3552, 0.6536], ["Al", 0.6539, 0.6927, 0.8707]]}, "definitions": "The barrier for holes is the channel's valence edge less the insulator's, and that for electrons is the insulator's conduction edge less the channel's. By our own rule, the glass's valence edge passes over one filled level for every 20 anions, which in oxides usually puts it 0.2 to 0.7 eV under the highest, and with nitrogen can put it further. Its conduction edge passes over up to as many empty levels that are spread over fewer than ten atoms.", "run_times": ["r²SCAN and HSE06 on the channel's crystal in our DFT code (8 atoms): 44 s on 16 vCPUs (Intel Xeon).", "melt, quench and vibrations of the glass with PET-MAD, 6 runs (112 atoms): 2,210 to 2,856 s each on 4 vCPUs (AMD EPYC).", "r²SCAN relaxation of the glass in our DFT code, 6 runs (112 atoms): 178 to 834 s each on 16 vCPUs (AMD EPYC, Intel Xeon).", "levels of the glass in our DFT code, once with HSE06 and twice with dielectric-dependent PBE0, 6 runs (112 atoms): 197 to 397 s each on 16 vCPUs (AMD EPYC, Intel Xeon).", "melt and quench of the insulator on the channel with PET-MAD, 10 runs (239 atoms): 533 to 1,146 s each on 16 vCPUs (AMD EPYC, Intel Xeon).", "r²SCAN relaxation of the stack in our DFT code, 10 runs (239 atoms): 267 to 587 s each on 16 vCPUs (AMD EPYC, Intel Xeon)."]}